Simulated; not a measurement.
{"formula": "C32H16Cl2N8Sn", "space_group": "P-1", "property": "orbital make-up of the electronic states", "method": {"name": "r²SCAN+rVV10, with Löwdin's projections of the states", "program": "our DFT code", "known_error": "In our tests on 61 crystals, our DFT code and VASP agreed within 0.05 eV on a centre and 1 point on a share nine times in ten, but another choice of orbitals often changes a share by 10 to 60% of itself, and typically moves a centre by 0.1 eV, or by 0.3 for an early metal's d and 0.7 for a metal's p."}, "notes": ["Our DFT code projects the states on free atoms' orbitals, made orthogonal by Löwdin's method, and our own script averages over energy, so counts and shares are approximate.", "A shell's centre is the mean energy of the middle 80% of its filled states, over all its element's atoms, and its marks are the means around their 10% and 90% points. Its count includes its share of the bonds, so a formally empty shell has one too.", "Energies are from the valence-band top, and states are counted down to −12 eV, or −17 for Sn 5s. A shell may have gaps between its marks, so its centre is a mean and needn't be a level. Weight in a distant band can pull a mark far out, and the centre too.", "The shares of the highest filled and the lowest empty state are means over any states that are degenerate with them. Those within 0.3 eV can differ, since a flatter band nearby can outweigh that state.", "The rest of the states lies in shells that aren't named, such as most elements' outer s, or in no orbital, as between the atoms.", "These states are calculated without spin–orbit coupling, which would split Sn 5p."], "caution": "Some of these results are doubtful; see the notes after them.", "structure": {"cell": {"a": 7.098, "b": 8.571, "c": 11.047, "alpha": 74.28, "beta": 79.37, "gamma": 84.19}, "sites": [["Sn", "1a", 0, 0, 0], ["C", "2i", 0.0001, 0.2161, 0.1772], ["C", "2i", 0.0312, 0.6739, 0.6232], ["C", "2i", 0.064, 0.7806, 0.6909], ["C", "2i", 0.1082, 0.7078, 0.4943], ["C", "2i", 0.1751, 0.9168, 0.6313], ["C", "2i", 0.1792, 0.003, 0.7273], ["C", "2i", 0.1844, 0.3156, 0.9726], ["C", "2i", 0.2183, 0.8428, 0.435], ["C", "2i", 0.2539, 0.9484, 0.5029], ["C", "2i", 0.2597, 0.2269, 0.7923], ["C", "2i", 0.3085, 0.4321, 0.8802], ["C", "2i", 0.3558, 0.376, 0.769], ["C", "2i", 0.3799, 0.5744, 0.886], ["C", "2i", 0.4535, 0.3976, 0.3316], ["C", "2i", 0.4763, 0.4594, 0.6631], ["C", "2i", 0.4992, 0.6589, 0.7786], ["N", "2i", 0.0752, 0.917, 0.8383], ["N", "2i", 0.1123, 0.3219, 0.091], ["N", "2i", 0.161, 0.198, 0.9143], ["N", "2i", 0.2653, 0.1402, 0.7083], ["H", "2i", 0.0527, 0.4309, 0.3291], ["H", "2i", 0.0838, 0.6287, 0.4375], ["H", "2i", 0.276, 0.8644, 0.3342], ["H", "2i", 0.3398, 0.0524, 0.4574], ["H", "2i", 0.3433, 0.6189, 0.9708], ["H", "2i", 0.3611, 0.3287, 0.4143], ["H", "2i", 0.4434, 0.2295, 0.2191], ["H", "2i", 0.4855, 0.5881, 0.4199], ["Cl", "2i", 0.2799, 0.8515, 0.0897]], "relaxed_in": "r²SCAN+rVV10", "starting_structure": "a measured one from the Crystallography Open Database"}, "values": {"filled_shells": {"Sn 5s": {"electrons_per_atom": 0.8, "centre_eV": -9.63, "lower_mark_eV": -15.1, "upper_mark_eV": -6.4}, "Sn 5p": {"electrons_per_atom": 1.2, "centre_eV": -5.54, "lower_mark_eV": -9.4, "upper_mark_eV": -3.7}, "C 2p": {"electrons_per_atom": 2.7, "centre_eV": -5.58, "lower_mark_eV": -10.4, "upper_mark_eV": -1.7}, "N 2p": {"electrons_per_atom": 3.6, "centre_eV": -5.03, "lower_mark_eV": -10.3, "upper_mark_eV": -1.7}, "H 1s": {"electrons_per_atom": 0.7, "centre_eV": -6.32, "lower_mark_eV": -10.4, "upper_mark_eV": -3.8}, "Cl 3p": {"electrons_per_atom": 5.6, "centre_eV": -2.23, "lower_mark_eV": -3.9, "upper_mark_eV": -1.6}}, "shares_within_0.3_eV_of_the_valence_band_top_percent": {"C 2p": 98, "N 2p": 1, "the rest": 1}, "shares_within_0.3_eV_of_the_conduction_band_bottom_percent": {"C 2p": 71, "N 2p": 27, "Cl 3p": 1, "the rest": 2}, "shares_of_the_highest_filled_state_percent": {"C 2p": 98, "N 2p": 1, "the rest": 1}, "shares_of_the_lowest_empty_state_percent": {"C 2p": 70, "N 2p": 27, "Cl 3p": 1, "the rest": 2}}, "ground_state": {"method": "r²SCAN+rVV10", "program": "our DFT code", "energy_above_hull_meV_per_atom": 215, "magnetic_order": "none"}, "notes_on_the_results": {"notes": ["What a shell has below the lowest energy that is counted, as in the 2s bands of N, O and F, is left out, so its count can be short. That limit may run through a band here, so the marks and centres of C 2p, N 2p and H 1s may depend on it.", "The remaining notes are on the crystal's structure and ground state.", "Its volume ends 5% smaller than in the measured structure from which it began. The calculation leaves out thermal and zero-point expansion.", "In our tests on crystals of molecules, so narrow a gap in r²SCAN+rVV10 was typically 25 to 40% narrower than HSE06's, which may itself be too narrow."]}, "run_times": {"this_property": ["Our DFT code, r²SCAN+rVV10 single point with density of states (59 atoms, 36 k-points, 336-point k-mesh for the density of states): 4.4 min on 16 vCPUs (Intel Xeon)."]}}